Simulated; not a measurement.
{"formula": "CaY5", "space_group": "Amm2", "property": "altermagnetism and spin splitting", "method": {"name": "r²SCAN", "program": "dft", "known_error": "Its classing of a given order agreed with a second analysis for all 137 antiferromagnets in our tests, so it is as sure as the calculated order and structure."}, "notes": ["The remaining notes are on the crystal's structure and ground state.", "r²SCAN can give a metal moments that are too large, or that the real one lacks, and can choose the wrong order."], "caution": "The crystal's structure or ground state is in some doubt; see the notes after the results.", "structure": {"cell": {"a": 5.916, "b": 3.658, "c": 19.131}, "sites": [["Ca", "2a", 0, 0, 0], ["Y", "2a", 0, 0, 0.3308], ["Y", "2a", 0, 0, 0.6684], ["Y", "2b", 0.5, 0, 0.112], ["Y", "2b", 0.5, 0, 0.4411], ["Y", "2b", 0.5, 0, 0.7769]], "relaxed_in": "r²SCAN", "starting_structure": "a calculated one from the Alexandria database"}, "values": {"is_altermagnet": false, "largest_spin_moment_within_a_sphere_μB": 0.4}, "ground_state": {"method": "r²SCAN", "program": "dft", "energy_above_hull_meV_per_atom": 44, "magnetic_order": "antiferromagnetic", "kind_of_order_is_decided_in_this_method": false}, "notes_on_the_results": {"notes": ["In the calculated order, spins are opposed in half of the Y2–Y5 pairs at 3.61 Å and in half of the Y1–Y5 pairs at 3.63 Å. An element's sites are numbered as they come in the structure. The real crystal's pattern can be another.", "It isn't an altermagnet, since a translation takes one spin's atoms to the other's, which makes the two spins' bands the same at every k-point. None of the orders that were searched is one.", "The remaining notes are on the crystal's structure and ground state.", "The magnetic order is undecided, since the lowest states are too close to rank with confidence.", "In its magnetic order, a distortion shifts atoms by up to 0.02 Å, which is averaged out in the structure that is given."]}}